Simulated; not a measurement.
{"formula": "Ce2PuTaN5", "space_group": "Cmc2_1", "property": "relaxed structure and formation energy", "method": {"name": "r²SCAN", "program": "dft", "known_error": "On compounds of Pa to Cm in our tests, with or without rVV10, it missed over 50 measured formation enthalpies by 0.07 to 0.08 eV per atom and 147 volumes by 2.2% on average."}, "notes": ["A learned potential took the relaxation's first steps, and DFT finished it. No distortion of lower symmetry was looked for, except any that an order of spins or orbitals brings, so the crystal may be unstable against one.", "The values with spin–orbit coupling rest on a further run, with no atom moved and the spins started along c. All the others leave it out. With Pa to Cm we haven't tested the coupling's effect on the formation energy against measurement, and it can differ much between functionals and between programs.", "The hull is built from a list of measured and predicted phases of these elements, in the same method. Most of those were relaxed by a learned potential and then loosely by DFT, which in a few left the potential's cell as it was.", "In our tests the cohesive energies of 22 transition metals missed by 0.4 eV per atom on average, and a compound carries its elements' errors in proportion.", "In our tests the cohesive energies of Th to Cm missed by up to 1 eV per atom.", "The density takes Pu's mass number as 244.", "The states at the Fermi level are averaged over about 0.1 eV.", "A label such as Ce1 counts that element's sites, in the structure's order.", "Our list of phases has no other structure of this formula, so none was compared.", "r²SCAN leaves the 4f electron of trivalent Ce at the Fermi level, which can make an insulator a metal. A partly filled 4f shell has several states in r²SCAN, and a calculation can end in one that is up to 0.1 eV per atom above the lowest.", "A partly filled 5f shell has several states in r²SCAN, and a calculation can end in one that is up to 0.1 eV per atom above the lowest, with another gap and another ranking of the magnetic orders. In our tests, r²SCAN's volumes for metals with moments on plutonium ran from 6% too small to 10% too large.", "The moments on plutonium are the spins alone, without the orbital moment, which opposes the spin and is usually as large or larger. The real moments on plutonium, and their order, may be quite different, and in many such metals they vanish.", "Plutonium has no stable isotope, so this crystal is radioactive.", "DFT can miss strong correlation in the 5f bands of plutonium, so the real states at the Fermi level may be quite different.", "r²SCAN can give a metal moments that are too large, or that the real one lacks, and can choose the wrong order.", "The moment on Ce is the spin alone, without the orbital moment, which opposes the spin and is usually larger."], "caution": "Some of these results are doubtful; see the notes after them.", "values": {"formation_energy_eV_per_atom": -1.526, "energy_above_hull_meV_per_atom": 70, "cohesive_energy_eV_per_atom": 6.31, "band_gap_eV": 0.0, "states_at_fermi_level_per_eV_per_atom": 0.34, "unenhanced_sommerfeld_coefficient_mJ_per_K2_per_mol_of_atoms": 0.79, "density_g_per_cm3": 9.81, "volume_Å3_per_atom": 14.58, "magnetic_order": "ferromagnetic", "kind_of_order_is_decided_in_this_method": false, "net_moment_μB_per_formula_unit": 6.0, "formation_energy_with_spin_orbit_eV_per_atom": -1.542, "band_gap_with_spin_orbit_eV": 0.0, "states_at_fermi_level_with_spin_orbit_per_eV_per_atom": 0.35, "dimensions_of_bonding": 3, "is_polar": true, "nearest_neighbours_Å": {"Ta–N": 1.94, "Pu–N": 2.29, "Ce–N": 2.39}, "neighbours": {"Ce1": "8 N at 2.39 to 2.83 Å, 4 Ta (2 at 3.48 and 2 at 3.58 Å), 3 Ce (2 at 3.53 and 1 at 3.66 Å) and 3 Pu (2 at 3.64 and 1 at 3.66 Å)", "Ce2": "8 N at 2.49 to 2.96 Å, 3 Pu (1 at 3.12 and 2 at 3.55 Å), 2 Ta at 3.43 Å and 3 Ce (2 at 3.53 and 1 at 3.66 Å)", "Pu": "6 N (2 at 2.29, 2 at 2.36 and 2 at 2.40 Å), 6 Ce (1 at 3.12 and 5 at 3.55 to 3.66 Å), 2 Ta at 3.29 Å and 2 Pu at 3.53 Å [PuN₆ octahedron, angles 81 to 104°]", "Ta": "5 N (4 at 1.94 to 2.01 and 1 at 2.34 Å), 2 Pu at 3.29 Å, 6 Ce (2 at 3.43, 2 at 3.48 and 2 at 3.58 Å) and 2 Ta at 3.53 Å [TaN₅ trigonal bipyramid]", "N1": "2 Ta at 2.01 Å (123° apart), 1 Pu at 2.36 Å and 2 Ce at 2.68 and 2.89 Å", "N2": "3 Ce (1 at 2.39 and 2 at 2.49 Å) and 2 Pu at 2.40 Å", "N3": "2 Pu at 2.29 Å, 1 Ta at 2.34 Å and 3 Ce (1 at 2.75 and 2 at 2.83 Å)", "N4": "1 Ta at 2.00 Å, 1 Pu at 2.36 Å and 4 Ce (2 at 2.62 and 2 at 2.96 Å)", "N5": "1 Ta at 1.94 Å and 4 Ce (2 at 2.55 and 2 at 2.62 Å)"}, "lowest_mixture_of_other_formulas": [{"formula": "CeTaN3", "space_group": "Pnma", "share_of_atoms": 0.556, "formation_energy_eV_per_atom": -1.554, "structure_is_from": "our own calculations"}, {"formula": "CePuN2", "space_group": "R-3m", "share_of_atoms": 0.444, "formation_energy_eV_per_atom": -1.648, "structure_is_by_analogy": true}], "energy_above_that_mixture_meV_per_atom": 70}, "structure": {"cell": {"a": 3.533, "b": 14.049, "c": 10.572}, "sites": [["Ce", "4a", 0, 0.1071, 0], ["Ce", "4a", 0, 0.1432, 0.4046], ["Pu", "4a", 0, 0.2137, 0.6841], ["Ta", "4a", 0, 0.4811, 0.2296], ["N", "4a", 0, 0.0481, 0.6475], ["N", "4a", 0, 0.2759, 0.0312], ["N", "4a", 0, 0.3258, 0.3109], ["N", "4a", 0, 0.3815, 0.6821], ["N", "4a", 0, 0.4877, 0.908]], "relaxed_in": "r²SCAN", "before_relaxation": {"source": "a calculated one from the Alexandria database", "space_group": "Cmc2_1", "cell": {"a": 3.513, "b": 13.952, "c": 10.509}, "sites": [["Ce", "4a", 0, 0.1065, 0], ["Ce", "4a", 0, 0.1443, 0.4052], ["Pu", "4a", 0, 0.2163, 0.686], ["Ta", "4a", 0, 0.4788, 0.2262], ["N", "4a", 0, 0.0506, 0.6387], ["N", "4a", 0, 0.2755, 0.0342], ["N", "4a", 0, 0.3272, 0.3136], ["N", "4a", 0, 0.3817, 0.6723], ["N", "4a", 0, 0.4837, 0.9067]]}}, "notes_on_the_results": {"notes": ["Another state ties with parallel spins, which are shown by convention.", "Through its 8 N, Ce1 shares faces with 3 Ce, edges with 3 Ce, 3 Pu and 4 Ta, and corners with 4 Ce and 3 Pu. Through its 8 N, Ce2 shares faces with 3 Ce and 1 Pu, edges with 3 Ce, 2 Pu and 2 Ta, and corners with 4 Ce, 2 Pu and 3 Ta. Through its 6 N, Pu shares a face with 1 Ce, edges with 5 Ce, 2 Pu and 2 Ta, and corners with 5 Ce and 1 Ta. Through its 5 N, Ta shares edges with 6 Ce and 2 Pu, and corners with 3 Ce, 1 Pu and 2 Ta (Ta–N–Ta 123°).", "The formation energy is relative to fcc Ce, distorted δ-Pu (not its usual form, antiferromagnetic in r²SCAN, unlike the real metal), bcc Ta and N₂ molecules.", "The magnetic order is undecided, since the lowest states are too close to rank with confidence."]}, "run_times": {"relaxation_and_ground_state": ["The learned potential PET-OMat, first guess at the structure, which DFT may not use (18 atoms): 7 s on 4 vCPUs (Intel Xeon).", "r²SCAN single point (18 atoms, 40 k-points, spin-polarised): 12 min on 4 vCPUs (Intel Xeon).", "r²SCAN single point, 41 runs (spin-polarised): from 2.6 min (18 atoms, 180 k-points, light settings) to 52 min (36 atoms, 96 k-points, light settings) on 16 vCPUs (Intel Xeon), summing to 8.2 h.", "r²SCAN relaxation, with its SCF unconverged, 2 runs (18 atoms, 180 k-points, spin-polarised): 6.5 to 7.0 min each on 16 vCPUs (Intel Xeon).", "r²SCAN relaxation, 5 runs (spin-polarised): from 23 min (18 atoms, 180 k-points, 11 steps) to 55 min (18 atoms, 180 k-points, 12 steps) on 16 vCPUs (Intel Xeon), summing to 3.3 h.", "r²SCAN relaxation (18 atoms, 180 k-points, spin-polarised, 15 steps): 52 min on 32 vCPUs (Intel Xeon).", "r²SCAN single point, with its SCF unconverged, 2 runs (spin-polarised, light settings): 5.1 min (18 atoms, 180 k-points) and 13 min (36 atoms, 96 k-points) on 16 vCPUs (Intel Xeon).", "r²SCAN single point with band energies, 2 runs (18 atoms, 432 k-points, spin-polarised): 6.2 min (bands at 13 k-points) and 10 min (bands at 181 k-points) on 16 vCPUs (Intel Xeon).", "r²SCAN single point with density of states (18 atoms, 80 k-points, 640-point k-mesh for the density of states, spin-polarised): 3.5 min on 16 vCPUs (Intel Xeon).", "r²SCAN+SOC single point with density of states (18 atoms, 80 k-points, 640-point k-mesh for the density of states): 23 min on 16 vCPUs (Intel Xeon).", "Together these used 233 vCPU-hours."]}}